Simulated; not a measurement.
{"formula": "Pd8Cu3", "space_group": "C2/m", "property": "relaxed structure and formation energy", "method": {"name": "r²SCAN", "program": "dft", "known_error": "On alloys and other crystals with few anions or none in our tests, it missed measured formation enthalpies by 0.05 eV per atom and volumes by 1.5% on average. Its competing phases and elements may have used any of our builds. Put on one zero, their energies agreed within 0.13 meV per atom in nine of ten, but about one magnetic run in fifty ended in another state."}, "notes": ["A learned potential took the relaxation's first steps, and DFT finished it. No distortion of lower symmetry was looked for, except any that an order of spins or orbitals brings, so the crystal may be unstable against one.", "The hull is built from a list of measured and predicted phases of these elements, in the same method. Most of those were relaxed by a learned potential and then loosely by DFT, which in a few left the potential's cell as it was.", "In our tests the cohesive energies of 22 transition metals missed by 0.4 eV per atom on average, and a compound carries its elements' errors in proportion.", "The states at the Fermi level are averaged over about 0.1 eV.", "A label such as Pd1 counts that element's sites, in the structure's order.", "The formation energy is relative to fcc Pd (ferromagnetic in r²SCAN, unlike the real metal; the moments lower that metal by about 10 meV per Pd atom) and fcc Cu.", "Our list of phases has no other structure of this formula, so none was compared."], "caution": "Some of these results are doubtful; see the notes after them.", "structure": {"cell": {"a": 8.642, "b": 3.796, "c": 9.779, "beta": 104.89}, "sites": [["Pd", "4i", 0.1838, 0, 0.2732], ["Pd", "4i", 0.2727, 0, 0.9093], ["Pd", "4i", 0.3668, 0, 0.5448], ["Pd", "4i", 0.4556, 0, 0.1824], ["Cu", "2a", 0, 0, 0], ["Cu", "4i", 0.0897, 0, 0.6341]], "relaxed_in": "r²SCAN", "before_relaxation": {"source": "a calculated one from the Alexandria database", "space_group": "C2/m", "cell": {"a": 8.764, "b": 3.829, "c": 9.913, "beta": 104.84}, "sites": [["Pd", "4i", 0.1841, 0, 0.2732], ["Pd", "4i", 0.2726, 0, 0.9094], ["Pd", "4i", 0.3663, 0, 0.5449], ["Pd", "4i", 0.4557, 0, 0.1823], ["Cu", "2a", 0, 0, 0], ["Cu", "4i", 0.0893, 0, 0.6342]]}}, "values": {"formation_energy_eV_per_atom": -0.055, "energy_above_hull_meV_per_atom": 12, "cohesive_energy_eV_per_atom": 4.1, "band_gap_eV": 0.0, "states_at_fermi_level_per_eV_per_atom": 1.11, "unenhanced_sommerfeld_coefficient_mJ_per_K2_per_mol_of_atoms": 2.61, "density_g_per_cm3": 11.16, "volume_Å3_per_atom": 14.09, "magnetic_order": "ferromagnetic", "kind_of_order_is_decided_in_this_method": false, "net_moment_μB_per_formula_unit": 1.37, "dimensions_of_bonding": 3, "is_polar": false, "nearest_neighbours_Å": {"Pd–Cu": 2.67, "Pd–Pd": 2.67}, "neighbours": {"Pd1": "8 Pd (2 at 2.70, 2 at 2.71 and 4 at 2.72 Å) and 4 Cu (2 at 2.71, 1 at 2.73 and 1 at 2.74 Å) [cuboctahedron]", "Pd2": "8 Pd at 2.69 to 2.73 Å and 4 Cu (2 at 2.71, 1 at 2.72 and 1 at 2.75 Å) [cuboctahedron]", "Pd3": "7 Pd at 2.67 to 2.75 Å and 5 Cu (2 at 2.67, 2 at 2.69 and 1 at 2.75 Å) [cuboctahedron]", "Pd4": "4 Cu (2 at 2.70 and 2 at 2.71 Å) and 8 Pd (1 at 2.71, 6 at 2.72 and 1 at 2.73 Å) [cuboctahedron]", "Cu1": "12 Pd at 2.70 to 2.73 Å [cuboctahedron]", "Cu2": "11 Pd at 2.67 to 2.75 Å and 1 Cu at 2.68 Å [cuboctahedron]"}, "lowest_mixture_of_other_formulas": [{"formula": "PdCu", "space_group": "Pm-3m", "share_of_atoms": 0.545, "formation_energy_eV_per_atom": -0.124, "structure_is_from": "the Materials Project"}, {"formula": "Pd", "share_of_atoms": 0.455}], "energy_above_that_mixture_meV_per_atom": 12}, "notes_on_the_results": {"notes": ["The relaxed crystal is itself among the listed phases, one from Alexandria.", "The magnetic order is undecided, since the lowest states are too close to rank with confidence. DFT often gives a metal weak moments that the real one lacks, so this one's may not be real."]}, "run_times": {"relaxation_and_ground_state": ["The learned potential PET-MAD, first guess at the structure, which DFT may not use (11 atoms): 14 s on 4 vCPUs (AMD EPYC).", "r²SCAN single point, 2 runs (11 atoms): 16 s (60 k-points, spin-polarised) and 16 s (240 k-points, light settings) on 4 vCPUs (AMD EPYC).", "r²SCAN single point, 11 runs: from 11 s (11 atoms, 240 k-points, spin-polarised, light settings) to 31 s (22 atoms, 120 k-points, spin-polarised, light settings) on 16 vCPUs (AMD EPYC), summing to 3.6 min.", "r²SCAN relaxation, 2 runs (11 atoms): 18 s (540 k-points, 4 steps) and 33 s (288 k-points, spin-polarised, 5 steps) on 16 vCPUs (AMD EPYC).", "r²SCAN single point with band energies (11 atoms, 540 k-points, bands at 390 k-points, spin-polarised): 50 s on 16 vCPUs (AMD EPYC).", "Together these used 87 vCPU-minutes."]}}